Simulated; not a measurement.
{"property": "segregation of a dopant, solute or vacancy to a planar fault", "host": "Ru", "host_structure": "fcc", "fault": "intrinsic stacking fault on (1 1 1)", "guest": "Si on a site of Ru", "series": ["Guests on sites of Ru at the intrinsic stacking fault on (1 1 1) in fcc Ru"], "definition": "A segregation energy is that of the cell with the guest at a site, less that with it at the reference, 12.0 Å from the fault's middle. A negative one means that the fault binds the guest.", "method": "r²SCAN in VASP 6.6.1, with plane waves and PAW, in a fixed periodic cell of 132 sites, in which the faults lie 24 Å apart and the guest 9.3 Å from its images. The learned potential PET-MAD, which knows no charge, relaxed 15 starts, with the guest or its neighbours pushed off each site. r²SCAN relaxed every atom, from each ideal site, with no shake to break a start's symmetry. It took the PAW files Ru and Si, and our own optimiser moved the atoms. Any Bader charges are critic2's, on VASP's grid, and any moments are within the PAW spheres. The plane waves had a cutoff of 350 eV, with Gaussian smearing of 0.2 eV, and energies are taken to zero width. It was relaxed on 4×4×1 k-points, and its energy is on 7×7×2. Each final structure was run with and without spin, on the coarser mesh, and the lower state kept. PBEsol and RPBE repeated the main sites as single points on r²SCAN's structures, at 350 and 350 eV. The structures were scaled by 0.993 for PBEsol and 1.009 for RPBE, which brings the pure host to that functional's own volume. There is no spin–orbit coupling, and no vibration or temperature. Neighbours are listed out to 3.27 Å, or to 1.22 times the nearest one's distance if that is more. The clean fault's and the perfect crystal's values are from smaller cells, with their own meshes and cutoffs.", "known_errors": "No segregation energy has been checked directly. The changes that they imply in an intrinsic fault's energy missed their check against four measured alloys of Cu and Ag, with 5 to 10% of solute: all fell, as measured, but the median error was 75% (8 mJ/m²), and the three of Cu fell too far. Wider or longer cells, or denser k-meshes, moved the energies of ten substitutional solutes in nonmagnetic elemental metals by 0.005 eV (5%) on average, and at most by 0.02. Larger cells weren't tried in compounds. A search with three times the starts and no symmetry changed one of 13 cases drawn at random, none of them an interstitial, by over 0.01 eV. That was Ni in TiN, by 0.06, which can leave its site in several directions. A metal's expansion is an estimate, corrected by the finer mesh's stress and a guessed stiffness, and can differ by 0.05 Å from its relaxed structure's. Any checks and tests that are quoted were made in another program, our DFT code, on like cells. On six nonmagnetic solutes in metals, the two programs' segregation energies differed on average by 0.005 eV (6%) in r²SCAN, and 0.006 (9%) in PBEsol and RPBE.", "doubts": ["Some of these results are doubtful; see the notes after them."], "segregation_energy_on_the_site_nearest_the_fault's_middle_eV": {"r2SCAN": 0.266, "PBEsol": 0.277, "RPBE": 0.253}, "agreement": "The methods agree on the sign. They span 0.024, or 9% of their mean size.", "lowest_site_near_the_fault": {"height_ang": -5.43, "segregation_energy_eV": {"r2SCAN": -0.047, "PBEsol": -0.048, "RPBE": -0.044}}, "sites": [{"height_ang": -1.05, "segregation_energy_eV": {"r2SCAN": 0.266, "PBEsol": 0.277, "RPBE": 0.253}, "r2SCAN": {"without_the_guest": {"stacking": "hexagonal", "neighbours_ang": "3 Ru at 2.614, 3 Ru at 2.658, 6 Ru at 2.677"}, "neighbours_ang": "6 Ru at 2.657, 6 Ru at 2.670", "move_off_the_site_ang": 0.05, "bader_charge_e": 0.3, "segregation_on_the_coarser_mesh_eV": 0.318}}, {"height_ang": -3.22, "segregation_energy_eV": {"r2SCAN": 0.11, "PBEsol": 0.11, "RPBE": 0.102}, "r2SCAN": {"without_the_guest": {"stacking": "cubic", "neighbours_ang": "3 Ru at 2.658, 6 Ru at 2.677, 3 Ru at 2.696"}, "neighbours_ang": "3 Ru at 2.658, 9 Ru at 2.701", "move_off_the_site_ang": 0.06, "bader_charge_e": 0.3, "segregation_on_the_coarser_mesh_eV": 0.182}}, {"height_ang": -5.43, "segregation_energy_eV": {"r2SCAN": -0.047, "PBEsol": -0.048, "RPBE": -0.044}, "r2SCAN": {"without_the_guest": {"stacking": "cubic", "neighbours_ang": "3 Ru at 2.666, 6 Ru at 2.677, 3 Ru at 2.696"}, "neighbours_ang": "3 Ru at 2.685, 6 Ru at 2.696, 3 Ru at 2.714", "move_off_the_site_ang": 0.0, "bader_charge_e": 0.3, "segregation_on_the_coarser_mesh_eV": -0.029}}, {"height_ang": -9.79, "segregation_energy_eV": {"r2SCAN": -0.033}, "r2SCAN": {"without_the_guest": {"stacking": "cubic", "neighbours_ang": "9 Ru at 2.676, 3 Ru at 2.682"}, "neighbours_ang": "12 Ru at 2.696", "move_off_the_site_ang": 0.0, "bader_charge_e": 0.3, "segregation_on_the_coarser_mesh_eV": -0.037}}, {"height_ang": -11.97, "role": "the reference", "stands_at_eV": 0.0, "r2SCAN": {"without_the_guest": {"stacking": "cubic", "neighbours_ang": "12 Ru at 2.676"}, "neighbours_ang": "12 Ru at 2.694", "move_off_the_site_ang": 0.0, "bader_charge_e": 0.3}}], "change_in_the_fault's_energy_for_each_percent_of_those_sites_mJ_per_m2": {"about": "It's an estimate for dilute guests spread at random, with no segregation. One part sums the energies on the 6 atomic planes of Ru nearest the fault, and is uncertain by about 5.1, from the reference alone. The other is from the fault's own stress, as each per cent changes the lattice by −0.019%, taken as alike along all axes.", "r2SCAN": 18.4, "its_parts": {"from_the_sites": 17.0, "from_the_lattice": 1.4}}, "relaxation_volume_at_the_reference_from_the_cell's_pressure_r2SCAN_ang3": -0.8, "clean_fault_r2SCAN": {"energy_mJ_per_m2": -605, "expansion_along_the_normal_ang": -0.1, "volume_for_each_site_ang3": 13.51}, "perfect_crystal_r2SCAN": {"space_group": "Fm-3m (225)", "unstrained_cell_to_which_the_indices_refer": {"a_ang": 3.786, "b_ang": 3.786, "c_ang": 3.786, "alpha": 90.0, "beta": 90.0, "gamma": 90.0}, "bulk_modulus_at_fixed_shape_and_sites_GPa": 333}, "structures_r2SCAN": {"about": "The atoms are those nearest the guest, in Å from it, with z along the fault's normal.", "cell_ang": [[8.031, -4.637, 0.0], [0.0, 9.273, 0.0], [0.0, 0.0, 23.945]], "at_a_height_of_-1.05_ang": ["Si 0.000 0.000 0.000", "Ru 1.359 0.784 -2.144", "Ru 1.326 0.766 2.172", "Ru 0.000 -1.569 -2.144", "Ru 0.000 -1.531 2.172", "Ru -1.359 0.784 -2.144", "Ru -1.326 0.766 2.172", "Ru 1.323 2.319 0.045", "Ru 2.669 -0.014 0.045", "Ru -1.347 -2.305 0.045", "Ru 1.347 -2.305 0.045", "Ru -2.669 -0.014 0.045", "Ru -1.323 2.319 0.045", "Ru -2.679 -1.547 -2.114", "Ru 2.679 -1.547 -2.114", "Ru 0.000 3.094 -2.114", "Ru -2.679 -1.547 2.160", "Ru 2.679 -1.547 2.160", "Ru 0.000 3.093 2.160", "Ru 0.000 0.000 4.284", "Ru -1.333 -0.769 -4.324", "Ru 0.000 1.539 -4.324", "Ru 1.333 -0.769 -4.324", "Ru 2.679 3.084 -2.110", "Ru 4.010 0.778 -2.110", "Ru -1.331 -3.862 -2.110", "Ru 1.331 -3.862 -2.110", "Ru -4.010 0.778 -2.110", "Ru -2.679 3.084 -2.110", "Ru 2.676 3.089 2.154"], "at_the_reference": ["Si 0.000 0.000 0.000", "Ru 1.351 0.780 -2.197", "Ru 1.347 2.333 0.000", "Ru 2.694 0.000 0.000", "Ru -1.351 -0.780 2.197", "Ru -1.347 -2.333 0.000", "Ru 1.351 -0.780 2.197", "Ru 0.000 -1.560 -2.197", "Ru 1.347 -2.333 0.000", "Ru -2.694 0.000 0.000", "Ru 0.000 1.560 2.197", "Ru -1.351 0.780 -2.197", "Ru -1.347 2.333 0.000", "Ru 2.672 1.543 2.178", "Ru -2.672 -1.543 -2.178", "Ru 0.000 -3.085 2.178", "Ru 2.672 -1.543 -2.178", "Ru -2.672 1.543 2.178", "Ru 0.000 3.085 -2.178", "Ru -4.010 -0.776 2.187", "Ru 2.677 3.085 -2.187", "Ru -2.677 -3.085 2.187", "Ru 4.010 0.776 -2.187", "Ru -1.333 -3.860 -2.187", "Ru 2.677 -3.085 2.187", "Ru 1.333 -3.860 -2.187", "Ru 4.010 -0.776 2.187", "Ru -4.010 0.776 -2.187", "Ru -1.333 3.860 2.187", "Ru -2.677 3.085 -2.187"]}, "notes_on_the_results": {"doubts": ["The two farthest sites differ by 0.033 eV, or 12% of the largest energy near the fault, so the reference is that uncertain."]}, "run_times": ["r²SCAN relaxation of the perfect crystal, in VASP (1 atoms): 294 s on 16 vCPUs (AMD EPYC).", "r²SCAN relaxation of a fault, with single points of it and of the perfect crystal, in VASP (11 atoms): 1,839 s on 32 vCPUs (AMD EPYC).", "a search of a guest's sites and forms on the learned potential PET-MAD (132 atoms): 93 s on 16 vCPUs (AMD EPYC).", "r²SCAN runs of the wide cell without a guest, in VASP, 2 runs (132 atoms): 3,022 to 8,462 s each on 32 vCPUs (AMD EPYC).", "r²SCAN relaxation and single point of a guest at one site, in VASP, 5 runs (132 atoms): 3,971 to 8,771 s each on 32 vCPUs (AMD EPYC, Intel Xeon).", "PBEsol search for the perfect crystal's volume, in VASP (1 atoms): 49 s on 16 vCPUs (AMD EPYC).", "PBEsol single points on r²SCAN's structures, in VASP, 4 runs (132 atoms): 2,643 to 3,453 s each on 32 vCPUs (AMD EPYC, Intel Xeon).", "RPBE search for the perfect crystal's volume, in VASP (1 atoms): 65 s on 16 vCPUs (AMD EPYC).", "RPBE single points on r²SCAN's structures, in VASP, 4 runs (132 atoms): 3,338 to 4,674 s each on 32 vCPUs (AMD EPYC)."]}